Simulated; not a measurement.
{"formula": "Ni2PdO4", "space_group": "Cmmm", "property": "electric field gradients and quadrupole couplings", "method": {"name": "r²SCAN+U (U = 2.4 eV on Ni)", "program": "our DFT code", "known_error": "In our tests on 74 crystals, none a known magnet or with a U, 83 quadrupole couplings lay typically 10% from the measured ones, but small ones can be far off, and in four salts with nearly degenerate d orbitals Fe's Mössbauer splittings were mostly 1.6 to 3 times too large."}, "notes": ["The gradients are for atoms at rest. Vzz is the tensor's principal value of largest size. A coupling is the size of eQVzz/h, for the isotope's tabulated quadrupole moment Q (Stone, IAEA, INDC(NDS)-0833, 2021). A site's number counts its element's sites in the structure's order.", "The gradient at Ni is less sure than the known error says. In our repeats of gradients over 0.3 × 10²¹ V/m² that passed our other checks, our DFT code's and VASP's sizes differed by over a quarter at 17 of 48 sites of Ni and 12 of 44 of Ir, against 4% of all others.", "The gradients are those of the magnetic state, whose order, uneven filling of the orbitals or slight distortion can give a site a gradient or an asymmetry that the structure's symmetry forbids. Where it makes a site's atoms differ, the largest is given. An NQR line leaves out the hyperfine field of that order, which would split it.", "The remaining notes are on the crystal's structure and ground state.", "In our tests on oxides of divalent Mn or Ni, the gap in r²SCAN with a U was mostly too narrow, by up to 1.8 eV.", "r²SCAN+U can choose the wrong magnetic order, or give one to a crystal that really has none."], "values": {"sites": {"Ni": {"Vzz_1e21_V_per_m2": 1.24, "asymmetry": 0.31, "isotope": "61Ni", "quadrupole_coupling_size_MHz": 4.84, "highest_NQR_line_MHz": 2.46}, "Pd": {"Vzz_1e21_V_per_m2": null}, "O1": {"Vzz_1e21_V_per_m2": -5.95, "asymmetry": 0.79, "Vzz_axis": "along b (towards a neighbouring Ni)", "isotope": "17O", "quadrupole_coupling_size_MHz": 3.68, "highest_NQR_line_MHz": 1.01}, "O2": {"Vzz_1e21_V_per_m2": 5.41, "asymmetry": 0.16, "Vzz_axis": "along b (towards a neighbouring Pd)", "isotope": "17O", "quadrupole_coupling_size_MHz": 3.35, "highest_NQR_line_MHz": 1.0}}}, "structure": {"cell": {"a": 5.885, "b": 8.462, "c": 2.998}, "sites": [["Ni", "4e", 0.25, 0.25, 0], ["Pd", "2c", 0.5, 0, 0.5], ["O", "4g", 0.2756, 0, 0], ["O", "4j", 0, 0.2643, 0.5]], "relaxed_in": "r²SCAN+U (U = 2.4 eV on Ni)", "starting_structure": "a calculated one from the Alexandria database"}, "ground_state": {"method": "r²SCAN+U", "program": "our DFT code", "energy_above_hull_meV_per_atom": 13, "magnetic_order": "antiferromagnetic"}, "notes_on_the_results": {"notes": ["In 10²¹ V/m², Vzz comes out as −3.5 (asymmetry 0.20) at Pd. That isn't given as a value, since it's what is left of large parts that cancel, on which our codes have disagreed.", "By Löwdin's projections, O1's p orbital along the axis of Vzz holds 1.78 electrons, and the two across it 1.58 each on average; O2's p orbital along the axis of Vzz holds 1.58 electrons, and the two across it 1.77 each on average. These counts move charge from anions to cations, so they compare only between sites with like neighbours, and to about 0.03 electron. In our tests such counts followed large changes of a gradient, but not always those of about 10%."]}, "run_times": {"this_property": ["Our DFT code, r²SCAN+U single point with electric field gradients (7 atoms, 540 k-points, spin-polarised): 45 s on 4 vCPUs (AMD EPYC).", "Our DFT code, r²SCAN+U single point (7 atoms, 540 k-points, spin-polarised): 58 s on 4 vCPUs (AMD EPYC).", "Together these used 6.9 vCPU-minutes."]}}